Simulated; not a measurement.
{"series": "Capture at the levels of Pt_Si–Li_i in silicon", "what_changes": "the charge", "about": "These values are gathered from the members' own records, and the series may have further members that aren't given here. A pair of members is compared in the methods that have both. The methods disagree on it if two put it in opposite orders, each by more than any stated margin, and it's otherwise too close to tell if one is within that margin. Signs are counted likewise. A percentage is null where the mean size is within the margin. Agreement between methods doesn't show that they're right.", "quantities": [{"quantity": "the level above the valence band, in eV", "methods_and_checks": ["DFT, in supercells of 120 to 224 sites, with the screened hybrid HSE06, r²SCAN with 1/ε∞ of exact exchange (DD-r²SCAN), the middle-range hybrid HISS and plain r²SCAN. Each has its own band edges and its own curves, along the line between the two charges' minima. A small v is a vacancy. HSE06's levels passed their lab check, missing 55 measured ones, mostly in Si, Ge and GaN, by 0.13 eV on average (10% of the gap), while HISS's and r²SCAN's failed it. HSE06's differences within a host missed by 0.14 eV, nearly their own mean size, its only three in oxides were about 0.4 eV too shallow, and no gate oxide or silicon nitride was checked."], "members": [{"member": "(+1/0)", "note": "Its own record has further notes.", "HSE06": 0.5, "DD-r²SCAN": 0.48, "HISS": 0.62, "r²SCAN": 0.32}, {"member": "(0/-1)", "note": "Its own record has further notes.", "HSE06": 0.91, "DD-r²SCAN": 0.86, "HISS": 1.06, "r²SCAN": 0.69}], "agreement": {"margin": 0.03, "all methods": {"on_each_member's_sign": {"agree": 2, "disagree": 0}, "on_each_pair's_order": {"disagree": 0}}, "DD-r²SCAN against HSE06": {"on_each_member's_sign": {"agree": 2, "disagree": 0}, "on_each_pair's_order": {"disagree": 0}, "mean_difference": -0.035, "mean_absolute_difference_as_percent_of_the_mean_size": 5.0, "mean_absolute_difference_in_changes_between_members_as_percent_of_their_mean_size": 7.3}, "HISS against HSE06": {"on_each_member's_sign": {"agree": 2, "disagree": 0}, "on_each_pair's_order": {"disagree": 0}, "mean_difference": 0.135, "mean_absolute_difference_as_percent_of_the_mean_size": 19.1, "mean_absolute_difference_in_changes_between_members_as_percent_of_their_mean_size": 7.3}, "r²SCAN against HSE06": {"on_each_member's_sign": {"agree": 2, "disagree": 0}, "on_each_pair's_order": {"disagree": 0}, "mean_difference": -0.2, "mean_absolute_difference_as_percent_of_the_mean_size": 28.4, "mean_absolute_difference_in_changes_between_members_as_percent_of_their_mean_size": 9.8}}}, {"quantity": "the mean of the two charges' relaxation energies, in eV", "methods_and_checks": ["DFT, in supercells of 120 to 224 sites, with the screened hybrid HSE06, r²SCAN with 1/ε∞ of exact exchange (DD-r²SCAN), the middle-range hybrid HISS and plain r²SCAN. Each has its own band edges and its own curves, along the line between the two charges' minima. A small v is a vacancy. These missed their lab check: 20 in HSE06, mostly in GaN, were too large by 0.17 eV on average (53% of their mean), as an offset and not a factor, though changes within a host were good to 28%."], "members": [{"member": "(+1/0)", "note": "Its own record has further notes.", "HSE06": 0.1, "DD-r²SCAN": 0.09, "HISS": 0.12, "r²SCAN": 0.08}, {"member": "(0/-1)", "note": "Its own record has further notes.", "HSE06": 0.11, "DD-r²SCAN": 0.1, "HISS": 0.12, "r²SCAN": 0.08}], "agreement": {"margin": 0.03, "all methods": {"on_each_member's_sign": {"agree": 2, "disagree": 0}, "on_each_pair's_order": {"agree": 0, "disagree": 0}}, "DD-r²SCAN against HSE06": {"on_each_member's_sign": {"agree": 2, "disagree": 0}, "on_each_pair's_order": {"agree": 0, "disagree": 0}, "mean_difference": -0.01, "mean_absolute_difference_as_percent_of_the_mean_size": 9.5, "mean_absolute_difference_in_changes_between_members_as_percent_of_their_mean_size": null}, "HISS against HSE06": {"on_each_member's_sign": {"agree": 2, "disagree": 0}, "on_each_pair's_order": {"agree": 0, "disagree": 0}, "mean_difference": 0.015, "mean_absolute_difference_as_percent_of_the_mean_size": 14.3, "mean_absolute_difference_in_changes_between_members_as_percent_of_their_mean_size": null}, "r²SCAN against HSE06": {"on_each_member's_sign": {"agree": 2, "disagree": 0}, "on_each_pair's_order": {"agree": 0, "disagree": 0}, "mean_difference": -0.025, "mean_absolute_difference_as_percent_of_the_mean_size": 23.8, "mean_absolute_difference_in_changes_between_members_as_percent_of_their_mean_size": null}}}, {"quantity": "the classical barrier to capturing an electron, in eV, where the level is in the gap and the curves give one under 2.5", "methods_and_checks": ["DFT, in supercells of 120 to 224 sites, with the screened hybrid HSE06, r²SCAN with 1/ε∞ of exact exchange (DD-r²SCAN), the middle-range hybrid HISS and plain r²SCAN. Each has its own band edges and its own curves, along the line between the two charges' minima. A small v is a vacancy. These missed their lab check: half of 16 in HSE06 were 0.12 to 2.3 eV where the measured activation energy is under 0.09, so a high one doesn't show that the real capture is slow."], "members": [{"member": "(+1/0)", "note": "Its own record has further notes. HSE06's, DD-r²SCAN's, HISS's and r²SCAN's rest on an extended curve."}, {"member": "(0/-1)", "note": "Its own record has further notes.", "HSE06": 0.04, "DD-r²SCAN": 0.09, "r²SCAN": 0.0}]}, {"quantity": "the classical barrier to capturing a hole, in eV, where the level is in the gap and the curves give one under 2.5", "methods_and_checks": ["DFT, in supercells of 120 to 224 sites, with the screened hybrid HSE06, r²SCAN with 1/ε∞ of exact exchange (DD-r²SCAN), the middle-range hybrid HISS and plain r²SCAN. Each has its own band edges and its own curves, along the line between the two charges' minima. A small v is a vacancy. These missed their lab check: half of 16 in HSE06 were 0.12 to 2.3 eV where the measured activation energy is under 0.09, so a high one doesn't show that the real capture is slow."], "members": [{"member": "(+1/0)", "note": "Its own record has further notes. HSE06's is not found, as too few points count. r²SCAN's rests on an extended curve."}, {"member": "(0/-1)", "note": "Its own record has further notes. HSE06's and HISS's rest on an extended curve."}]}]}